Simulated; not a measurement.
{"formula": "Cs2LiLaI6", "space_group": "P-3m1", "property": "band gap", "method": {"name": "HSE06, without phonons or spin–orbit coupling, but for the values that name the coupling", "program": "dft", "known_error": "In our tests on 150 semiconductors to which it gave 1 to 4 eV, HSE06 missed the measured gap by 0.3 eV on average, and was up to about 1 eV too narrow in ionic ones."}, "notes": ["The change that spin–orbit coupling makes to the gap is from HSE06 made self-consistent with it.", "In our tests on 16 gaps under 4 eV, HSE06 with the coupling was 0.2 eV narrower than measured on average, and it can be 1 eV narrower in an ionic crystal."], "structure": {"cell": {"a": 8.365, "c": 7.212}, "sites": [["Cs", "2d", "1/3", "2/3", 0.2494], ["Li", "1a", 0, 0, 0], ["La", "1b", 0, 0, 0.5], ["I", "6i", 0.1715, 0.8285, 0.7642]], "relaxed_in": "r²SCAN+rVV10", "starting_structure": "a calculated one from the Alexandria database"}, "values": {"band_gap_eV": 3.92, "gap_type": "direct", "valence_top_at": "Γ", "conduction_bottom_at": "Γ", "least_direct_gap_eV": 3.92, "band_gap_with_spin_orbit_eV": 3.75, "gap_type_with_spin_orbit": "indirect, but nearly direct", "least_direct_gap_with_spin_orbit_eV": 3.78}, "ground_state": {"method": "r²SCAN+rVV10", "program": "dft", "energy_above_hull_meV_per_atom": 13, "band_gap_eV": 3.45, "band_gap_with_spin_orbit_eV": 3.33, "magnetic_order": "none"}, "run_times": {"this_property": ["HSE06 single point with band energies, 2 runs (10 atoms): 11 s (9 k-points, bands at 1 k-point) and 30 s (18 k-points, bands at 2 k-points) on 16 vCPUs (Intel Xeon).", "HSE06+SOC single point with band energies (10 atoms, 9 k-points, bands at 1 k-point): 47 s on 16 vCPUs (AMD EPYC).", "Together these used 23 vCPU-minutes."]}}